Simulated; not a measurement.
{"formula": "Y3Mg3CuAgAl", "space_group": "P-6", "property": "orbital make-up of the electronic states", "method": {"name": "r²SCAN, with Löwdin's projections of the states", "program": "our DFT code", "known_error": "In our tests on 61 crystals, our DFT code and VASP agreed within 0.05 eV on a centre and 1 point on a share nine times in ten, but another choice of orbitals often changes a share by 10 to 60% of itself, and typically moves a centre by 0.1 eV, or by 0.3 for an early metal's d and 0.7 for a metal's p."}, "notes": ["Our DFT code projects the states on free atoms' orbitals, made orthogonal by Löwdin's method, and our own script averages over energy, so counts and shares are approximate.", "A shell's centre is the mean energy of the middle 80% of its filled states, over all its element's atoms, and its marks are the means around their 10% and 90% points. Its count includes its share of the bonds, so a formally empty shell has one too.", "Energies are from the Fermi level, and states are counted down to −12 eV, or −17 for Y 4d and Al 3p. A shell may have gaps between its marks, so its centre is a mean and needn't be a level. Weight in a distant band can pull a mark far out, and the centre too.", "Densities of states are of both spins, and are converged to about 5%, except beside narrow peaks and in dips. Those at the Fermi level are averaged over about 0.1 eV, so beside a steep edge they take in its tail.", "The rest of the states lies in shells that aren't named, such as most elements' outer s, or in no orbital, as between the atoms. Most metals' empty p shells aren't projected on, so their neighbours' counts and shares take in part of that weight.", "The d shell of Y is wide enough to take in part of the neighbours' states, so its weight in the filled states and at the Fermi level can be too high."], "structure": {"cell": {"a": 7.549, "c": 4.173}, "sites": [["Y", "3j", 0.002, 0.408, 0], ["Mg", "3k", 0.2394, 0.2373, 0.5], ["Cu", "1a", 0, 0, 0], ["Ag", "1d", "1/3", "2/3", 0.5], ["Al", "1f", "2/3", "1/3", 0.5]], "relaxed_in": "r²SCAN", "starting_structure": "a calculated one from the Open Quantum Materials Database"}, "values": {"filled_shells": {"Y 4d": {"electrons_per_atom": 2.3, "centre_eV": -1.48, "lower_mark_eV": -4.4, "upper_mark_eV": -0.2}, "Cu 3d": {"electrons_per_atom": 9.8, "centre_eV": -3.04, "lower_mark_eV": -3.3, "upper_mark_eV": -2.7}, "Ag 4d": {"electrons_per_atom": 9.7, "centre_eV": -5.29, "lower_mark_eV": -5.4, "upper_mark_eV": -5.0}, "Al 3p": {"electrons_per_atom": 2.9, "centre_eV": -1.6, "lower_mark_eV": -3.7, "upper_mark_eV": -0.4}}, "states_at_the_fermi_level_per_eV_per_atom": 0.72, "mean_states_per_eV_per_atom_in_ranges_from_the_fermi_level": {"−1.5 to 0 eV": 0.63, "−0.3 to 0 eV": 0.82, "0 to 0.3 eV": 0.65, "0 to 1.5 eV": 0.66}, "shares_at_the_fermi_level_percent": {"Y 4d": 61, "Al 3p": 9, "Cu 3d": 1, "Ag 4d": 1, "the rest": 28}, "states_at_the_fermi_level_per_eV_per_atom_of_its_element": {"Y 4d": 1.32, "Cu 3d": 0.07, "Ag 4d": 0.049, "Al 3p": 0.57}}, "ground_state": {"method": "r²SCAN", "program": "our DFT code", "energy_above_hull_meV_per_atom": 18, "magnetic_order": "none"}, "notes_on_the_results": {"notes": ["Within 1.5 eV of the Fermi level the density of states, per eV and atom and averaged over about 0.1 eV, is highest (1.20) at +1.35 eV. Within 1.5 eV of the Fermi level it is lowest (0.36) at the lower end of that range."]}, "run_times": {"this_property": ["Our DFT code, r²SCAN single point with density of states (9 atoms, 324 k-points, 1,600-point k-mesh for the density of states): 28 s on 16 vCPUs (AMD EPYC)."]}}